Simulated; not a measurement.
{"formula": "AgPbInCl6", "space_group": "P-31c", "property": "orbital make-up of the electronic states", "method": {"name": "r²SCAN+rVV10, with Löwdin's projections of the states", "program": "our DFT code", "known_error": "In our tests on 61 crystals, our DFT code and VASP agreed within 0.05 eV on a centre and 1 point on a share nine times in ten, but another choice of orbitals often changes a share by 10 to 60% of itself, and typically moves a centre by 0.1 eV, or by 0.3 for an early metal's d and 0.7 for a metal's p."}, "notes": ["Our DFT code projects the states on free atoms' orbitals, made orthogonal by Löwdin's method, and our own script averages over energy, so counts and shares are approximate.", "A shell's centre is the mean energy of the middle 80% of its filled states, over all its element's atoms, and its marks are the means around their 10% and 90% points. Its count includes its share of the bonds, so a formally empty shell has one too.", "Energies are from the valence-band top, and states are counted down to −12 eV, or −17 for Pb 6s, Pb 6p, In 5s, In 5p and Cl 3p. A shell may have gaps between its marks, so its centre is a mean and needn't be a level. Weight in a distant band can pull a mark far out, and the centre too.", "The shares of the highest filled and the lowest empty state are means over any states that are degenerate with them. Those within 0.3 eV can differ, since a flatter band nearby can outweigh that state.", "The rest of the states lies in shells that aren't named, such as most elements' outer s, or in no orbital, as between the atoms. Most metals' empty p shells aren't projected on, so their neighbours' counts and shares take in part of that weight.", "These states are calculated without spin–orbit coupling, which would split In 5p and Pb 6p.", "The remaining notes are on the crystal's structure and ground state.", "r²SCAN+rVV10 puts Cu's and Ag's filled d levels too high, so such a compound's gap is typically 1 to 2 eV too narrow, and can close.", "With spin–orbit coupling a gap in r²SCAN+rVV10 is usually too narrow, so it needn't be nearer the real one than the gap without."], "values": {"filled_shells": {"Ag 4d": {"electrons_per_atom": 9.9, "centre_eV": -1.57, "lower_mark_eV": -3.3, "upper_mark_eV": -0.2}, "Pb 6s": {"electrons_per_atom": 2.0, "centre_eV": -6.74, "lower_mark_eV": -8.2, "upper_mark_eV": -1.4}, "Pb 6p": {"electrons_per_atom": 1.2, "centre_eV": null, "lower_mark_eV": null, "upper_mark_eV": -1.9}, "In 5s": {"electrons_per_atom": 0.8, "centre_eV": -7.32, "lower_mark_eV": -15.4, "upper_mark_eV": -5.1}, "In 5p": {"electrons_per_atom": 1.4, "centre_eV": null, "lower_mark_eV": null, "upper_mark_eV": -3.1}, "Cl 3p": {"electrons_per_atom": 5.5, "centre_eV": -2.7, "lower_mark_eV": -4.5, "upper_mark_eV": -1.2}}, "shares_within_0.3_eV_of_the_valence_band_top_percent": {"Ag 4d": 53, "Cl 3p": 43, "Pb 6s": 1, "Pb 6p": 1, "the rest": 2}, "shares_within_0.3_eV_of_the_conduction_band_bottom_percent": {"In 5s": 38, "Cl 3p": 25, "Pb 6p": 24, "Ag 4d": 1, "the rest": 12}, "shares_of_the_highest_filled_state_percent": {"Cl 3p": 49, "Ag 4d": 46, "Pb 6s": 4, "the rest": 1}, "shares_of_the_lowest_empty_state_percent": {"In 5s": 37, "Pb 6p": 27, "Cl 3p": 24, "Ag 4d": 1, "the rest": 11}}, "structure": {"cell": {"a": 6.76, "c": 12.175}, "sites": [["Ag", "2c", "1/3", "2/3", 0.25], ["Pb", "2b", 0, 0, 0], ["In", "2d", "2/3", "1/3", 0.25], ["Cl", "12i", 0.0209, 0.3678, 0.6302]], "relaxed_in": "r²SCAN+rVV10", "starting_structure": "a calculated one from the Alexandria database"}, "ground_state": {"method": "r²SCAN+rVV10", "program": "our DFT code", "energy_above_hull_meV_per_atom": 31, "magnetic_order": "none"}, "notes_on_the_results": {"notes": ["Part of Pb 6p lies far down, among the s bands, which pull its lower mark down to −15.1 eV, and can pull its centre too, which comes out at −5.09 eV, so neither is given as a value.", "Part of In 5p lies far down, among the s bands, which pull its lower mark down to −15.1 eV, and can pull its centre too, which comes out at −8.34 eV, so neither is given as a value."]}, "run_times": {"this_property": ["Our DFT code, r²SCAN+rVV10 single point with density of states (18 atoms, 75 k-points, 500-point k-mesh for the density of states): 37 s on 16 vCPUs (Intel Xeon)."]}}